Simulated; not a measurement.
{"formula": "NaFeS2", "space_group": "C2/m", "property": "Bader charges", "method": {"name": "r²SCAN+rVV10, with Bader's analysis of the density", "program": "our DFT code", "known_error": "In our tests on over 100 crystals, our DFT code's and VASP's mean charges of an element differed by 0.01 e in the median, and by about 0.3 e at most, in perchlorates, where our DFT code's match a calculation with all the electrons."}, "notes": ["A Bader charge is not an oxidation state: in a salt it's usually smaller, and in an alloy it also counts how the atoms share the space.", "Our own script averages the atoms' charges, and gives any maximum of the density on a bond between two like atoms of a non-metal or metalloid to those atoms.", "The remaining notes are on the crystal's structure and ground state.", "Another structure of this formula, one from our own calculations in space group P-1, lies 21 meV per atom below the crystal.", "Without a U, the gap in r²SCAN+rVV10 of a compound with moments on an open d shell can be several times too narrow.", "r²SCAN+rVV10 can choose the wrong magnetic order, or give one to a crystal that really has none."], "values": {"mean_charges_e": {"Na": 0.88, "Fe": 1.06, "S": -0.97}, "mean_basin_volumes_Å3": {"Na": 10.2, "Fe": 11.4, "S": 33.0}}, "structure": {"cell": {"a": 11.972, "b": 5.321, "c": 6.045, "beta": 114.41}, "sites": [["Na", "4i", 0.1891, 0, 0.7576], ["Fe", "4g", 0, 0.2511, 0], ["S", "4i", 0.1394, 0, 0.2662], ["S", "4i", 0.4131, 0, 0.1781]], "relaxed_in": "r²SCAN+rVV10", "starting_structure": "a calculated one from the Materials Project"}, "ground_state": {"method": "r²SCAN+rVV10", "program": "our DFT code", "energy_above_hull_meV_per_atom": 45, "magnetic_order": "antiferromagnetic"}, "notes_on_the_results": {"notes": ["The remaining notes are on the crystal's structure and ground state.", "The crystal's relaxation began in space group I222 with 8 atoms in the primitive cell, and didn't keep that symmetry."]}, "run_times": {"this_property": ["Our DFT code, r²SCAN+rVV10 single point with Bader charges (16 atoms, 120 k-points, spin-polarised): 48 s on 16 vCPUs (AMD EPYC)."]}}